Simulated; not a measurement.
{"material": "amorphous Sc₀.₇Zr₀.₃O₁.₆₅ on Si", "family": "amorphous insulators on silicon, germanium and other cubic channels", "design": {"channel": "Si", "host": "Sc", "guest": "Zr", "share": 0.3, "nitrogen": 0}, "what": "one periodic stack of amorphous Sc₀.₇Zr₀.₃O₁.₆₅ and Si(001), with two interfaces", "formula": "Sc30Zr13O87Si88", "method": "A stack is periodic, with two abrupt interfaces on Si(001), and has no native oxide, interlayer, hydrogen or fixed charge. The insulator has just enough extra anions to take the electrons of the faces' cut bonds. The insulator was melted and quenched between the faces by the learned potential PET-MAD, with every mass set to 25 u, under restraints that keep the channel whole, its back bonds free of anions, the anions apart and the film unpolarised. Then r²SCAN relaxed it for up to about eight steps at one k-point, with the channel's inner planes held, and lined up the two sides by the potentials at their atoms. The insulator's edges are medians over 6 cells of the glass alone, which PET-MAD quenched and r²SCAN relaxed. They are from PBE0 with 1/ε∞ of exact exchange, in one snapshot of PET-MAD's zero-point and 300 K vibrations. The channel's edges are HSE06's at r²SCAN's lattice, with the valence edge raised as spin–orbit coupling raises r²SCAN's. The code is our DFT code, but for the channel's lattice and spin–orbit shift and the glass's ε∞, which are VASP's.", "check_against_measurements": {"summary": "This method failed its check, against internal photoemission from one group on 12 channels and photoemission from seven groups on silicon. Between channels, a change in the insulator's conduction edge over the channel's valence edge was 0.68 eV off (root mean square), where 0.5 was allowed and predicting no change gives 0.70. A change of insulator was 0.69 eV off for electrons, against 0.64, and 0.87 for holes, against 0.92. Without silica, both were about twice as far off as predicting no change. Against internal photoemission, the conduction edges of insulators other than silica lay 0.5 eV too low on silicon, on average, and 0.5 eV too high on germanium. Barriers for holes were 0.7 eV too high on average, and Al₂O₃'s and HfO₂'s on silicon 0.9 to 2.3 eV too high. Nine of the alloy channels weren't compared, SiGe among them. The channel's gap, which the barrier for electrons subtracts, is unchecked, as are the density, the permittivity and the bonds.", "properties": {}}, "caveats": ["The potential feels no long-range field, and it sets where the ions near the interface end up, and so the interface's dipole. Melting eight pairs again in r²SCAN moved their mean barriers by up to 0.7 eV, and the standard errors leave that out.", "A stack has a gap if r²SCAN gives it over 0.3 eV at its one k-point. The others are averaged in, and the mean is unsound if they are the majority.", "By our own rule, a cell is partly crystallised if its cations' strongest Bragg peak is over half a perfect crystal's. Glassy ones have 0.15 to 0.4 of it, and some lie between.", "The hybrid's gaps of these glasses can miss those of real films by about 2 eV either way. Silica's is 9.9 eV against a measured 8.9 (Afanas'ev and Stesmans, 2000)."], "against_photoemission": "This very pair wasn't compared. In the check's Sc₂O₃ on Si, the insulator's conduction edge over the channel's valence edge is 0.33 eV below one group's measured value, and the barrier for holes is 0.51 eV above what follows from that group's gap of the insulator. This design may miss by another amount.", "this_stack": {"electron_barrier_ev": 1.691, "hole_barrier_ev": 3.02, "r2scan_gap_at_one_k_point_ev": 1.311}, "mean_of_all_stacks": {"electron_barrier_ev": 1.398, "hole_barrier_ev": 3.311, "percent_with_a_gap": 100.0}, "partly_crystallised": false, "strongest_bragg_peak_of_the_cations": 0.213, "mean_atom_of_the_channel_faces": {"bonds_to_insulator_anions": 2.0, "bonds_to_insulator_cations": 0.0, "bonds_along_the_face": 0.0, "share_with_under_four_bonds": 0.0}, "largest_force_left_ev_angstrom": 0.047, "quench_ps": 13.8, "structure_from_learned_potential": {"lattice_angstrom": [[10.88, 0.0, 0.0], [0.0, 10.88, 0.0], [0.0, 0.0, 29.982]], "sites_fractional": [["Si", 0.0137, 0.0304, 0.4615], ["Si", 0.2311, 0.2383, 0.4571], ["Si", 0.9753, 0.4837, 0.454], ["Si", 0.2723, 0.7698, 0.4584], ["Si", 0.4842, 0.9788, 0.4521], ["Si", 0.7819, 0.2632, 0.4553], ["Si", 0.527, 0.5238, 0.4488], ["Si", 0.7258, 0.7543, 0.4508], ["Si", 0.1229, 0.3778, 0.4102], ["Si", 0.3712, 0.1263, 0.4112], ["Si", 0.1227, 0.8798, 0.4157], ["Si", 0.3732, 0.6288, 0.409], ["Si", 0.6318, 0.3691, 0.4103], ["Si", 0.8849, 0.1275, 0.4079], ["Si", 0.6181, 0.8798, 0.4025], ["Si", 0.8723, 0.6321, 0.4105], ["Si", 0.0048, 0.2525, 0.3622], ["Si", 0.2473, 0.9992, 0.3653], ["Si", 0.0024, 0.7542, 0.366], ["Si", 0.2493, 0.5005, 0.3643], ["Si", 0.4991, 0.2494, 0.365], ["Si", 0.7539, 0.0047, 0.3628], ["Si", 0.4967, 0.7479, 0.3608], ["Si", 0.7508, 0.5017, 0.3639], ["Si", 0.125, 0.125, 0.3175], ["Si", 0.375, 0.375, 0.3175], ["Si", 0.125, 0.625, 0.3175], ["Si", 0.375, 0.875, 0.3175], ["Si", 0.625, 0.125, 0.3175], ["Si", 0.875, 0.375, 0.3175], ["Si", 0.625, 0.625, 0.3175], ["Si", 0.875, 0.875, 0.3175], ["Si", 0.0, 0.0, 0.2722], ["Si", 0.25, 0.25, 0.2722], ["Si", 0.0, 0.5, 0.2722], ["Si", 0.25, 0.75, 0.2722], ["Si", 0.5, 0.0, 0.2722], ["Si", 0.75, 0.25, 0.2722], ["Si", 0.5, 0.5, 0.2722], ["Si", 0.75, 0.75, 0.2722], ["Si", 0.125, 0.375, 0.2268], ["Si", 0.375, 0.125, 0.2268], ["Si", 0.125, 0.875, 0.2268], ["Si", 0.375, 0.625, 0.2268], ["Si", 0.625, 0.375, 0.2268], ["Si", 0.875, 0.125, 0.2268], ["Si", 0.625, 0.875, 0.2268], ["Si", 0.875, 0.625, 0.2268], ["Si", 0.0, 0.25, 0.1814], ["Si", 0.25, 0.0, 0.1814], ["Si", 0.0, 0.75, 0.1814], ["Si", 0.25, 0.5, 0.1814], ["Si", 0.5, 0.25, 0.1814], ["Si", 0.75, 0.0, 0.1814], ["Si", 0.5, 0.75, 0.1814], ["Si", 0.75, 0.5, 0.1814], ["Si", 0.125, 0.125, 0.1361], ["Si", 0.375, 0.375, 0.1361], ["Si", 0.125, 0.625, 0.1361], ["Si", 0.375, 0.875, 0.1361], ["Si", 0.625, 0.125, 0.1361], ["Si", 0.875, 0.375, 0.1361], ["Si", 0.625, 0.625, 0.1361], ["Si", 0.875, 0.875, 0.1361], ["Si", 0.9998, 0.9997, 0.0913], ["Si", 0.2464, 0.2532, 0.0908], ["Si", 0.0014, 0.4979, 0.0881], ["Si", 0.2542, 0.7463, 0.0888], ["Si", 0.5003, 0.9977, 0.0881], ["Si", 0.7504, 0.2518, 0.088], ["Si", 0.5037, 0.4971, 0.0889], ["Si", 0.7457, 0.7531, 0.0888], ["Si", 0.1251, 0.3704, 0.0402], ["Si", 0.3701, 0.1282, 0.0465], ["Si", 0.1239, 0.8735, 0.0465], ["Si", 0.3787, 0.6183, 0.0415], ["Si", 0.6288, 0.3763, 0.0398], ["Si", 0.8756, 0.1206, 0.0441], ["Si", 0.6212, 0.8743, 0.038], ["Si", 0.8762, 0.6285, 0.0447], ["Si", 0.0217, 0.2156, 0.9967], ["Si", 0.231, 0.0144, 0.0023], ["Si", 0.9808, 0.7732, 0.9999], ["Si", 0.2742, 0.4735, 0.995], ["Si", 0.4772, 0.2618, 0.9986], ["Si", 0.774, 0.9824, 0.9949], ["Si", 0.5203, 0.7177, 0.9922], ["Si", 0.7442, 0.5255, 0.9955], ["O", 0.6746, 0.8372, 0.8241], ["O", 0.7388, 0.0404, 0.9478], ["Sc", 0.8581, 0.0498, 0.7292], ["O", 0.1903, 0.2538, 0.6694], ["Sc", 0.2252, 0.8829, 0.6643], ["Sc", 0.7415, 0.5539, 0.7141], ["O", 0.2442, 0.7362, 0.8837], ["O", 0.6008, 0.6355, 0.6663], ["O", 0.134, 0.5074, 0.6793], ["O", 0.948, 0.7371, 0.826], ["Sc", 0.7132, 0.9839, 0.6383], ["Sc", 0.8547, 0.9269, 0.8445], ["O", 0.3132, 0.0266, 0.6966], ["Sc", 0.011, 0.4001, 0.9021], ["Zr", 0.2226, 0.1699, 0.7287], ["O", 0.4658, 0.1423, 0.8575], ["Sc", 0.0593, 0.1175, 0.9018], ["Zr", 0.6473, 0.743, 0.8815], ["O", 0.4627, 0.674, 0.8468], ["Sc", 0.1828, 0.9764, 0.8257], ["O", 0.9339, 0.1235, 0.8491], ["Zr", 0.0089, 0.9111, 0.572], ["Zr", 0.5981, 0.6488, 0.5373], ["O", 0.7038, 0.9299, 0.7083], ["Zr", 0.7885, 0.2244, 0.8277], ["Zr", 0.3073, 0.2296, 0.8531], ["O", 0.6181, 0.616, 0.7594], ["O", 0.5323, 0.9304, 0.6393], ["O", 0.3593, 0.0637, 0.5717], ["Sc", 0.3344, 0.8856, 0.549], ["Sc", 0.9027, 0.5515, 0.8168], ["O", 0.0459, 0.5818, 0.7647], ["O", 0.2937, 0.8066, 0.6062], ["O", 0.1402, 0.3412, 0.752], ["O", 0.8466, 0.0981, 0.6612], ["O", 0.8737, 0.3783, 0.4685], ["O", 0.7547, 0.6116, 0.5619], ["Zr", 0.5658, 0.2503, 0.7445], ["Sc", 0.546, 0.5223, 0.8118], ["O", 0.2397, 0.5207, 0.9447], ["O", 0.2433, 0.7222, 0.5089], ["O", 0.715, 0.5811, 0.8461], ["Sc", 0.3504, 0.754, 0.7992], ["O", 0.9377, 0.3213, 0.6693], ["Sc", 0.0323, 0.1521, 0.6518], ["O", 0.6058, 0.3496, 0.799], ["O", 0.3772, 0.8796, 0.4713], ["O", 0.7681, 0.1887, 0.7569], ["O", 0.0436, 0.9244, 0.8718], ["O", 0.3016, 0.9431, 0.9625], ["O", 0.8486, 0.45, 0.7584], ["O", 0.5217, 0.0761, 0.7617], ["O", 0.6426, 0.6325, 0.9793], ["O", 0.5613, 0.017, 0.4953], ["O", 0.7307, 0.8206, 0.4992], ["Zr", 0.7266, 0.0128, 0.528], ["Zr", 0.3617, 0.8816, 0.9049], ["Sc", 0.4697, 0.7543, 0.6249], ["O", 0.8762, 0.3874, 0.8546], ["O", 0.5151, 0.1895, 0.9546], ["O", 0.4974, 0.5604, 0.5854], ["Zr", 0.0125, 0.7617, 0.7589], ["O", 0.8763, 0.57, 0.665], ["Sc", 0.4909, 0.1304, 0.6133], ["O", 0.8119, 0.4779, 0.9496], ["O", 0.1211, 0.1385, 0.4756], ["O", 0.2374, 0.1389, 0.7989], ["O", 0.6258, 0.6384, 0.4634], ["O", 0.8109, 0.7972, 0.8952], ["Sc", 0.7025, 0.8044, 0.7594], ["O", 0.9329, 0.9911, 0.5057], ["O", 0.2905, 0.2785, 0.5055], ["Sc", 0.3983, 0.4111, 0.5516], ["O", 0.5921, 0.1538, 0.6737], ["O", 0.7096, 0.3785, 0.6157], ["O", 0.049, 0.0945, 0.7185], ["O", 0.6479, 0.0884, 0.5828], ["Sc", 0.1496, 0.3865, 0.6214], ["O", 0.1787, 0.8289, 0.7842], ["Zr", 0.0497, 0.7355, 0.8878], ["O", 0.691, 0.2661, 0.8844], ["Zr", 0.0027, 0.4247, 0.7226], ["O", 0.0356, 0.5575, 0.8708], ["O", 0.0957, 0.2278, 0.5893], ["O", 0.4591, 0.7347, 0.9409], ["Zr", 0.371, 0.5594, 0.8959], ["O", 0.8883, 0.9202, 0.7751], ["O", 0.8824, 0.8801, 0.9863], ["Sc", 0.2854, 0.4531, 0.728], ["O", 0.8234, 0.9311, 0.5835], ["O", 0.4944, 0.4952, 0.501], ["O", 0.3554, 0.419, 0.8533], ["O", 0.0851, 0.7816, 0.6922], ["O", 0.4496, 0.3117, 0.603], ["O", 0.396, 0.5091, 0.6803], ["Sc", 0.0358, 0.6453, 0.6497], ["O", 0.3778, 0.3683, 0.9834], ["Sc", 0.5336, 0.9899, 0.8216], ["Sc", 0.6119, 0.1124, 0.9073], ["O", 0.3584, 0.9136, 0.8345], ["O", 0.0838, 0.9828, 0.6264], ["O", 0.545, 0.5148, 0.9036], ["O", 0.1364, 0.2806, 0.8813], ["O", 0.0214, 0.5054, 0.5965], ["O", 0.6407, 0.387, 0.7003], ["O", 0.9752, 0.2544, 0.9467], ["O", 0.8388, 0.7012, 0.739], ["O", 0.3832, 0.2927, 0.7368], ["Sc", 0.5384, 0.455, 0.6419], ["O", 0.5093, 0.7976, 0.5579], ["O", 0.4936, 0.8262, 0.76], ["O", 0.3824, 0.7883, 0.6851], ["O", 0.0351, 0.7214, 0.9533], ["O", 0.04, 0.7378, 0.5861], ["O", 0.0399, 0.5445, 0.4962], ["Sc", 0.473, 0.6526, 0.7167], ["O", 0.123, 0.1057, 0.978], ["O", 0.1615, 0.9627, 0.5367], ["O", 0.5415, 0.9177, 0.8925], ["O", 0.2452, 0.4777, 0.5725], ["O", 0.7045, 0.0611, 0.8415], ["O", 0.2356, 0.0642, 0.8849], ["Sc", 0.2062, 0.1416, 0.5482], ["Sc", 0.7521, 0.2674, 0.6648], ["Sc", 0.4922, 0.9573, 0.708], ["O", 0.3683, 0.5799, 0.7681], ["Sc", 0.8369, 0.5006, 0.6033], ["O", 0.7522, 0.1797, 0.4982], ["Sc", 0.1271, 0.6034, 0.548], ["Sc", 0.711, 0.4403, 0.8955]]}, "structure_after_r2scan": {"lattice_angstrom": [[10.88, 0.0, 0.0], [0.0, 10.88, 0.0], [0.0, 0.0, 29.982]], "sites_fractional": [["Si", 0.015, 0.0296, 0.4614], ["Si", 0.2306, 0.2374, 0.4573], ["Si", 0.9744, 0.4823, 0.4545], ["Si", 0.2736, 0.7693, 0.4586], ["Si", 0.4846, 0.9789, 0.4526], ["Si", 0.7828, 0.2637, 0.456], ["Si", 0.5275, 0.5238, 0.4488], ["Si", 0.7259, 0.7536, 0.4509], ["Si", 0.1225, 0.3777, 0.4108], ["Si", 0.3717, 0.1268, 0.4119], ["Si", 0.1232, 0.8784, 0.4163], ["Si", 0.3738, 0.6283, 0.4093], ["Si", 0.6322, 0.369, 0.4109], ["Si", 0.8845, 0.1279, 0.4085], ["Si", 0.6183, 0.88, 0.4031], ["Si", 0.8729, 0.6315, 0.4111], ["Si", 0.0047, 0.252, 0.3623], ["Si", 0.2478, 0.999, 0.3655], ["Si", 0.0024, 0.7535, 0.3658], ["Si", 0.2491, 0.5, 0.3642], ["Si", 0.4996, 0.2497, 0.3649], ["Si", 0.754, 0.0049, 0.3629], ["Si", 0.4972, 0.748, 0.3609], ["Si", 0.7511, 0.5018, 0.364], ["Si", 0.125, 0.125, 0.3175], ["Si", 0.375, 0.375, 0.3175], ["Si", 0.125, 0.625, 0.3175], ["Si", 0.375, 0.875, 0.3175], ["Si", 0.625, 0.125, 0.3175], ["Si", 0.875, 0.375, 0.3175], ["Si", 0.625, 0.625, 0.3175], ["Si", 0.875, 0.875, 0.3175], ["Si", 0.0, 0.0, 0.2722], ["Si", 0.25, 0.25, 0.2722], ["Si", 0.0, 0.5, 0.2722], ["Si", 0.25, 0.75, 0.2722], ["Si", 0.5, 0.0, 0.2722], ["Si", 0.75, 0.25, 0.2722], ["Si", 0.5, 0.5, 0.2722], ["Si", 0.75, 0.75, 0.2722], ["Si", 0.125, 0.375, 0.2268], ["Si", 0.375, 0.125, 0.2268], ["Si", 0.125, 0.875, 0.2268], ["Si", 0.375, 0.625, 0.2268], ["Si", 0.625, 0.375, 0.2268], ["Si", 0.875, 0.125, 0.2268], ["Si", 0.625, 0.875, 0.2268], ["Si", 0.875, 0.625, 0.2268], ["Si", 0.0, 0.25, 0.1814], ["Si", 0.25, 0.0, 0.1814], ["Si", 0.0, 0.75, 0.1814], ["Si", 0.25, 0.5, 0.1814], ["Si", 0.5, 0.25, 0.1814], ["Si", 0.75, 0.0, 0.1814], ["Si", 0.5, 0.75, 0.1814], ["Si", 0.75, 0.5, 0.1814], ["Si", 0.125, 0.125, 0.1361], ["Si", 0.375, 0.375, 0.1361], ["Si", 0.125, 0.625, 0.1361], ["Si", 0.375, 0.875, 0.1361], ["Si", 0.625, 0.125, 0.1361], ["Si", 0.875, 0.375, 0.1361], ["Si", 0.625, 0.625, 0.1361], ["Si", 0.875, 0.875, 0.1361], ["Si", 0.9997, 0.9995, 0.0917], ["Si", 0.2464, 0.2529, 0.0912], ["Si", 0.0013, 0.4978, 0.0888], ["Si", 0.2537, 0.7463, 0.0896], ["Si", 0.5005, 0.9973, 0.089], ["Si", 0.7506, 0.2515, 0.089], ["Si", 0.5036, 0.497, 0.0894], ["Si", 0.7453, 0.7526, 0.089], ["Si", 0.1237, 0.3706, 0.0408], ["Si", 0.3704, 0.1265, 0.0479], ["Si", 0.1234, 0.8717, 0.0472], ["Si", 0.3771, 0.6191, 0.0426], ["Si", 0.6285, 0.3744, 0.0409], ["Si", 0.8743, 0.1209, 0.045], ["Si", 0.6194, 0.8742, 0.0388], ["Si", 0.8756, 0.6265, 0.0453], ["Si", 0.0212, 0.2141, 0.9983], ["Si", 0.2312, 0.0134, 0.0045], ["Si", 0.9788, 0.7726, 0.0014], ["Si", 0.2755, 0.4723, 0.9973], ["Si", 0.4776, 0.2595, 0.0008], ["Si", 0.7726, 0.982, 0.9969], ["Si", 0.5187, 0.7177, 0.9938], ["Si", 0.7411, 0.5234, 0.9974], ["O", 0.6703, 0.8338, 0.8245], ["O", 0.7371, 0.0395, 0.9496], ["Sc", 0.8549, 0.0455, 0.7295], ["O", 0.1879, 0.2524, 0.6711], ["Sc", 0.2231, 0.8796, 0.6641], ["Sc", 0.7404, 0.5509, 0.7132], ["O", 0.241, 0.7355, 0.8865], ["O", 0.5981, 0.632, 0.6663], ["O", 0.1326, 0.5034, 0.6802], ["O", 0.9445, 0.7326, 0.8269], ["Sc", 0.7143, 0.9759, 0.6375], ["Sc", 0.8496, 0.9226, 0.8453], ["O", 0.3101, 0.0214, 0.6979], ["Sc", 0.0059, 0.3918, 0.902], ["Zr", 0.2194, 0.1656, 0.7297], ["O", 0.4609, 0.1367, 0.859], ["Sc", 0.0558, 0.1108, 0.9033], ["Zr", 0.6407, 0.7401, 0.8822], ["O", 0.4593, 0.6686, 0.8468], ["Sc", 0.1804, 0.9701, 0.8267], ["O", 0.9277, 0.1211, 0.8521], ["Zr", 0.0094, 0.9067, 0.5717], ["Zr", 0.5985, 0.6459, 0.5373], ["O", 0.7024, 0.9267, 0.7085], ["Zr", 0.7834, 0.2208, 0.8287], ["Zr", 0.3035, 0.2253, 0.8537], ["O", 0.6169, 0.6142, 0.7587], ["O", 0.5315, 0.9275, 0.64], ["O", 0.3583, 0.0612, 0.5721], ["Sc", 0.3363, 0.884, 0.5484], ["Sc", 0.8986, 0.5485, 0.8175], ["O", 0.0431, 0.5784, 0.7657], ["O", 0.2943, 0.8063, 0.6062], ["O", 0.1372, 0.3379, 0.7533], ["O", 0.8441, 0.0935, 0.6616], ["O", 0.8735, 0.3781, 0.4713], ["O", 0.7532, 0.607, 0.5634], ["Zr", 0.5635, 0.2463, 0.7438], ["Sc", 0.545, 0.5208, 0.8101], ["O", 0.243, 0.5207, 0.9471], ["O", 0.2446, 0.721, 0.5094], ["O", 0.7094, 0.5772, 0.8468], ["Sc", 0.3497, 0.7508, 0.7984], ["O", 0.9331, 0.317, 0.6704], ["Sc", 0.03, 0.1494, 0.6521], ["O", 0.6012, 0.3466, 0.7987], ["O", 0.3775, 0.8796, 0.4725], ["O", 0.7648, 0.1831, 0.7581], ["O", 0.0391, 0.9206, 0.8725], ["O", 0.3029, 0.9429, 0.9647], ["O", 0.8464, 0.4476, 0.7587], ["O", 0.5193, 0.0723, 0.7624], ["O", 0.6408, 0.6318, 0.9829], ["O", 0.5608, 0.0157, 0.4967], ["O", 0.7334, 0.8194, 0.4997], ["Zr", 0.7286, 0.0113, 0.5271], ["Zr", 0.3578, 0.8824, 0.9061], ["Sc", 0.4678, 0.7511, 0.6244], ["O", 0.871, 0.3836, 0.8551], ["O", 0.5138, 0.1872, 0.9564], ["O", 0.4959, 0.5582, 0.5856], ["Zr", 0.0102, 0.7579, 0.759], ["O", 0.8737, 0.5667, 0.6637], ["Sc", 0.4921, 0.1262, 0.6125], ["O", 0.805, 0.4748, 0.951], ["O", 0.1214, 0.1377, 0.4767], ["O", 0.2325, 0.1327, 0.7997], ["O", 0.6263, 0.638, 0.4642], ["O", 0.8032, 0.796, 0.8963], ["Sc", 0.7, 0.8015, 0.7595], ["O", 0.9347, 0.9915, 0.5063], ["O", 0.2901, 0.2768, 0.5062], ["Sc", 0.3984, 0.4064, 0.5505], ["O", 0.5874, 0.1514, 0.6747], ["O", 0.7088, 0.3741, 0.6155], ["O", 0.0464, 0.0906, 0.719], ["O", 0.6513, 0.0844, 0.584], ["Sc", 0.1538, 0.3839, 0.6217], ["O", 0.1761, 0.8228, 0.7855], ["Zr", 0.0475, 0.7314, 0.8889], ["O", 0.6849, 0.2637, 0.8849], ["Zr", 0.001, 0.4212, 0.7231], ["O", 0.0302, 0.5528, 0.8731], ["O", 0.0972, 0.2256, 0.5907], ["O", 0.4598, 0.736, 0.9425], ["Zr", 0.3697, 0.5572, 0.8972], ["O", 0.886, 0.9164, 0.776], ["O", 0.8812, 0.8802, 0.9884], ["Sc", 0.2836, 0.4478, 0.7284], ["O", 0.8245, 0.9263, 0.5838], ["O", 0.495, 0.4943, 0.5013], ["O", 0.3521, 0.4125, 0.8566], ["O", 0.0837, 0.7763, 0.693], ["O", 0.4487, 0.3082, 0.6028], ["O", 0.3953, 0.5016, 0.6806], ["Sc", 0.0346, 0.6409, 0.6494], ["O", 0.3783, 0.3663, 0.9867], ["Sc", 0.5304, 0.9873, 0.8223], ["Sc", 0.6091, 0.1083, 0.9089], ["O", 0.3568, 0.9081, 0.8351], ["O", 0.0814, 0.9794, 0.6268], ["O", 0.5433, 0.5177, 0.9074], ["O", 0.1327, 0.2726, 0.8821], ["O", 0.0246, 0.5017, 0.5974], ["O", 0.6408, 0.3835, 0.7002], ["O", 0.9734, 0.2505, 0.9481], ["O", 0.8368, 0.6979, 0.7391], ["O", 0.3801, 0.2878, 0.7385], ["Sc", 0.5374, 0.4514, 0.6407], ["O", 0.5107, 0.795, 0.5588], ["O", 0.4912, 0.8226, 0.7599], ["O", 0.3802, 0.7844, 0.6852], ["O", 0.0325, 0.7217, 0.9545], ["O", 0.0438, 0.7347, 0.5872], ["O", 0.0386, 0.5424, 0.4975], ["Sc", 0.4706, 0.6481, 0.7157], ["O", 0.1226, 0.1042, 0.9805], ["O", 0.1624, 0.96, 0.5374], ["O", 0.5385, 0.9153, 0.8934], ["O", 0.2478, 0.4758, 0.5733], ["O", 0.7004, 0.0571, 0.8432], ["O", 0.2331, 0.0563, 0.8861], ["Sc", 0.2051, 0.1386, 0.5481], ["Sc", 0.7494, 0.2622, 0.6642], ["Sc", 0.4899, 0.9547, 0.7081], ["O", 0.3692, 0.5747, 0.7683], ["Sc", 0.8392, 0.4925, 0.6019], ["O", 0.7521, 0.1806, 0.4995], ["Sc", 0.1297, 0.601, 0.5479], ["Sc", 0.7054, 0.438, 0.8966]]}, "definitions": "The barrier for holes is the channel's valence edge less the insulator's, and that for electrons is the insulator's conduction edge less the channel's. By our own rule, the glass's valence edge passes over one filled level for every 20 anions, which in oxides usually puts it 0.2 to 0.7 eV under the highest, and with nitrogen can put it further. Its conduction edge passes over up to as many empty levels that are spread over fewer than ten atoms.", "run_times": ["r²SCAN and HSE06 on the channel's crystal in our DFT code (8 atoms): 26 s on 16 vCPUs (Intel Xeon).", "melt, quench and vibrations of the glass with PET-MAD, 6 runs (106 atoms): 1,448 to 1,593 s each on 4 vCPUs (AMD EPYC, Intel Xeon).", "r²SCAN relaxation of the glass in our DFT code, 6 runs (106 atoms): 140 to 406 s each on 16 vCPUs (AMD EPYC, Intel Xeon).", "levels of the glass in our DFT code, once with HSE06 and twice with dielectric-dependent PBE0, 6 runs (106 atoms): 230 to 471 s each on 16 vCPUs (AMD EPYC, Intel Xeon).", "melt and quench of the insulator on the channel with PET-MAD, 10 runs (218 atoms): 555 to 1,508 s each on 16 vCPUs (AMD EPYC, Intel Xeon).", "r²SCAN relaxation of the stack in our DFT code, 10 runs (218 atoms): 106 to 323 s each on 16 vCPUs (AMD EPYC, Intel Xeon)."]}